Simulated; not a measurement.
{"formula": "Pt3Bi4", "space_group": "C2/m", "property": "optical response and colour of a metal", "method": {"name": "r²SCAN", "program": "dft", "known_error": "In our tests on 21 metals, its reflectance near 633 nm missed the measured one by 4 percentage points in the median, but by 19 to 28 in copper, TiN and AuAl₂, and in an earlier test by 38 in VN."}, "notes": ["The spectrum is that of independent particles, without local fields or spin–orbit coupling. The free electrons' damping isn't calculated, but taken as 0.1 eV. The transitions between bands are smeared by 0.1 eV, and their lifetimes, which would smooth peaks and dips, are left out.", "A reflectance is a flat surface's at normal incidence, and the colour is that of its mirror reflection in daylight. They and ε are means over polarisations. The film is free-standing and has that mean ε, and the sunlight is AM1.5G. The sphere is far smaller than the wavelength, and a value for a range is a mean over photon energy.", "The lowest plasmon is taken as the first energy at which ε₁ rises through zero with an ε₂ under 2, or under 5 if that zero is sharp. The strongest peak of energy loss can lie far higher. Over 8 eV ε₁ often grazes zero, so the plasmon can be many eV wide, and another zero could have counted. Its energy hasn't been tested against measurement."], "caution": "The crystal's structure or ground state is in some doubt; see the notes after the results.", "structure": {"cell": {"a": 13.684, "b": 4.249, "c": 7.231, "beta": 123.73}, "sites": [["Pt", "2a", 0, 0, 0], ["Pt", "4i", 0.2552, 0, 0.2398], ["Bi", "4i", 0.1206, 0, 0.7756], ["Bi", "4i", 0.3693, 0, 0.7058]], "relaxed_in": "r²SCAN", "starting_structure": "a calculated one from the Alexandria database"}, "values": {"unscreened_plasma_energy_of_free_electrons_eV": 4.91, "least_unscreened_plasma_energy_over_polarisations_eV": 3.85, "polarisation_of_plasmon_and_onset": "in the direction in which the crystal conducts best", "lowest_plasmon_eV": 14.32, "interband_onset_eV": null, "reflectance_percent": {"450 nm": 57, "550 nm": 65, "633 nm": 68, "650 nm": 69}, "permittivity_at_633_nm": {"ε1": -13, "ε2": 22}, "interband_ε2": {"0.5 eV": 79, "0.75 eV": 69, "1 eV": 61, "1.25 eV": 43, "1.5 eV": 31, "2 eV": 21, "3 eV": 12, "5 eV": 6.6}, "plasmonic_quality_−ε1/ε2_at_633_nm": 0.59, "colour_CIELAB": {"L*": 85, "a*": 0, "b*": 7, "C*": 7}, "sunlight_absorbed_by_an_opaque_piece_percent": 32, "daylight_through_a_10_nm_film_percent": 22, "width_of_hyperbolic_range_eV": 0.0, "absorption_of_a_small_sphere_in_water_um2_per_um3": {"400 to 700 nm": 16, "700 to 1350 nm": 3.4}, "mean_interband_ε2_from_800_to_2500_nm": 55}, "ground_state": {"method": "r²SCAN", "program": "dft", "energy_above_hull_meV_per_atom": 21, "magnetic_order": "none"}, "notes_on_the_results": {"notes": ["The free electrons' plasma energy is 4.91 eV (5.6 along b, 5.1 at 10° from c and 3.8 at 44° from a). The plasmon is given for light polarised in the direction in which the crystal conducts best. With the transitions between bands, the lowest plasmon lies at 14.32 eV, where that polarisation's ε₁ rises through zero and ε₂, with the free electrons' part, is 1.3.", "For light polarised in the direction in which the crystal conducts best, the ε₂ of the transitions between bands is already over 1 at 0.3 eV, the lowest energy that is looked at, so no onset is given. A clear window, in which it stays under 1 just above the plasmon, is looked for only where the plasmon lies under 5 eV.", "At 633 nm, by axis, ε is −17 + 22i nearly perpendicular to the ab plane, −15 + 20i along b and −6.8 + 24i at 3° from a. Depending on the polarisation, the reflectance runs from 62 to 72%, a contrast of 10 points.", "The absorption of a small sphere of it in water has no strong, clear peak between 0.5 and 5 eV, but rises to 80 μm² per μm³ by 5 eV. The sphere's plasmon needs ε₁ near −3.5 and a small ε₂.", "From 0.60 eV to 1.02 eV, ε₁ is negative for one polarisation and positive for another. But to count as hyperbolic it has to be larger in size than ε₂ in both, and no such range is 0.05 eV wide. Within that stretch it comes nearest at 0.72 eV, where ε is −31 + 72i at 19° from c and 10 + 73i at 52° from a.", "The remaining notes are on the crystal's structure and ground state.", "The crystal's relaxation moved far from the starting structure."]}, "run_times": {"this_property": ["r²SCAN single point with independent-particle optics (7 atoms, 360 k-points, 123 bands, k·p interpolation between the k-points): 81 s on 4 vCPUs (AMD EPYC)."]}}